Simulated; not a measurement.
{"formula": "LiBaSb", "space_group": "P6_3/mmc", "property": "surface energy and band edges", "of": {"face": "(1 0 -1 0)", "termination": "half a plane of Ba, with LiSb at 1.42 Å beneath it as cut"}, "method": {"name": "r²SCAN+rVV10 on a slab, with HSE06 for the band edges that are marked so", "program": "dft", "known_error": "In our tests on ten faces, ionisation energies were on average 0.4 eV off in HSE06 and 0.8 in r²SCAN, and up to 1.1 and 1.7 too low (MgO), and seven faces' affinities 0.3 and 0.4 eV off on average, and up to 0.9 and 1.2; the surface energy is untested."}, "notes": ["The cut leaves half of one plane on each side, and a face that ends in a whole plane can have very different values.", "The slab is bare and stoichiometric. A learned potential (PET-OMat) chose its cut and starting positions, from which r²SCAN+rVV10 relaxed it, with its middle held. A reconstruction may have been missed.", "The remaining notes are on the crystal's structure and ground state.", "Without spin–orbit coupling, a narrow gap in r²SCAN+rVV10 of a compound of Sb, Te, Hg or Tl can be too wide as well as too narrow.", "With spin–orbit coupling a gap in r²SCAN+rVV10 is usually too narrow, so it needn't be nearer the real one than the gap without."], "caution": "Some of these results are doubtful; see the notes after them.", "structure": {"cell": {"a": 4.905, "c": 9.107}, "sites": [["Li", "2c", "1/3", "2/3", 0.25], ["Ba", "2a", 0, 0, 0], ["Sb", "2d", "1/3", "2/3", 0.75]], "relaxed_in": "r²SCAN+rVV10", "starting_structure": "a measured one from the Crystallography Open Database", "slab": {"atoms": 36, "thickness_A": 25.5, "surface_cell": {"a": 4.9, "b": 9.11, "gamma": 90.0}}}, "values": {"surface_energy_J_per_m2": 0.74, "ionisation_energy_eV": 2.94, "electron_affinity_eV": 1.9, "ionisation_energy_hse06_eV": 3.01, "electron_affinity_hse06_eV": 1.75, "gap_at_face_eV": 1.04, "tensile_surface_stress_averaged_over_directions_N_per_m": 0.8, "outer_atoms_move_out_from_slab_middle_A": {"Ba": -0.74}}, "ground_state": {"method": "r²SCAN+rVV10", "program": "dft", "energy_above_hull_meV_per_atom": 0, "magnetic_order": "none"}, "notes_on_the_results": {"notes": ["Relaxing forms new Li–Sb bonds of 2.87 Å in place of severed ones.", "It moves Li atoms by up to 2.6 Å, so the values are of a face that has rearranged, and may no longer end as it was cut.", "The cut breaks 13.4 Ba–Sb (3.63 Å) and 4.5 Li–Sb (2.83 Å) bonds per nm², besides 13.4 Li–Ba (3.63 Å) contacts, for the two new faces together.", "The values leave out spin–orbit coupling, which takes the crystal's gap from 1.04 to 0.85 eV, and can move both band edges."]}, "run_times": {"this_property": ["The learned potential PET-OMat, first guess at the structure, which DFT may not use (6 atoms): 8 s on 4 vCPUs (Intel Xeon).", "The learned potential PET-OMat, screening and relaxations of candidate slabs, 3 runs (at most 128 atoms): from 29 s (1 face) to 8.2 min (13 faces) on 16 vCPUs (AMD EPYC), summing to 10 min.", "r²SCAN+rVV10 relaxation in a fixed cell (30 atoms, 8 k-points, cell with vacuum, 5 steps): 6.8 min on 4 vCPUs (AMD EPYC 7R43).", "r²SCAN+rVV10 relaxation in a fixed cell, 5 runs (cell with vacuum): from 37 s (24 atoms, 8 k-points, 5 steps) to 47 s (36 atoms, 15 k-points, 6 steps) on 16 vCPUs, summing to 3.5 min.", "r²SCAN+rVV10 single point, 7 runs: from 10 s (6 atoms, 80 k-points) to 46 s (30 atoms, 10 k-points, cell with vacuum) on 4 vCPUs, summing to 3.0 min.", "r²SCAN+rVV10 single point, 5 runs (cell with vacuum): from 10 s (24 atoms, 15 k-points) to 44 s (36 atoms, 24 k-points) on 16 vCPUs, summing to 2.1 min.", "r²SCAN+rVV10 single point with band energies, 3 runs (cell with vacuum): from 32 s (36 atoms, 15 k-points, bands at 18 k-points) to 57 s (36 atoms, 24 k-points, bands at 22 k-points) on 16 vCPUs, summing to 2.4 min.", "r²SCAN+rVV10 single point with band energies, 2 runs (6 atoms, bands at 1 k-point): 4 s (108 k-points) and 4 s (75 k-points) on 4 vCPUs.", "HSE06 single point, 4 runs: from 22 s (6 atoms, 108 k-points) to 82 s (24 atoms, 8 k-points, cell with vacuum) on 16 vCPUs, summing to 3.5 min.", "Together these used 6.4 vCPU-hours.", "These runs were for 3 cuts of its faces together."]}}